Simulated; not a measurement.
{"formula": "Rh3PdPt3", "space_group": "R-3", "property": "magnetic ground state among collinear orders", "method": {"name": "r²SCAN", "program": "dft", "known_error": "On metals with no moment on V to Ni or in an f shell in our tests, it told rightly whether a magnet has a net moment or is an antiferromagnet in 4 of 7, gave moments to 7 of 18 that have no magnetic order, and made weak magnets' moments several times too large. Its competing phases and elements may have used any of our builds. Put on one zero, their energies agreed within 0.13 meV per atom in nine of ten, but about one magnetic run in fifty ended in another state."}, "notes": ["The moments are spins alone, and a site's is that within a sphere whose radius is about 0.4 of its atom's shortest bond.", "The values with spin–orbit coupling rest on a further run, with no atom moved and the spins started along c. All the others leave it out.", "The polarisation is averaged over about 0.1 eV.", "The magnetic orders were compared without spin–orbit coupling, which is strong on Rh, and can change which is lowest.", "r²SCAN can give a metal moments that are too large, or that the real one lacks, and can choose the wrong order."], "caution": "Some of these results are doubtful; see the notes after them.", "structure": {"cell": {"a": 7.277, "c": 13.449}, "sites": [["Rh", "18f", 0.0488, 0.2341, 0.4188], ["Pd", "6c", 0, 0, 0.2526], ["Pt", "18f", 0.0454, 0.2406, 0.9171]], "relaxed_in": "r²SCAN", "starting_structure": "a calculated one from the Alexandria database"}, "values": {"magnetic_order": "ferromagnetic", "kind_of_order_is_decided_in_this_method": true, "net_moment_μB_per_formula_unit": 4.24, "magnetisation_T": 0.48, "site_moments_μB": {"Rh": 0.97, "Pd": 0.37, "Pt": 0.36}, "spin_polarisation_at_fermi_level_percent": 20, "with_spin_orbit": {"sizes_of_spin_moments_μB": {"Rh": 0.85, "Pd": 0.32, "Pt": 0.3}, "net_spin_moment_μB_per_formula_unit": 3.67}, "without_it_on_the_same_k_points": {"sizes_of_spin_moments_μB": {"Rh": 0.99, "Pd": 0.37, "Pt": 0.36}, "net_spin_moment_μB_per_formula_unit": 4.3}, "list_of_orders": [{"order": "parallel spins", "energy_meV_per_magnetic_atom": 0}, {"order": "spins opposed in 1/3 of the Pd–Rh pairs at 2.77 Å (0.7 μB on Rh, 0.2 μB on Pd and 0.2 μB on only 1/3 of the Pt)", "energy_meV_per_magnetic_atom": 14.9}, {"order": "no moments", "energy_meV_per_magnetic_atom": 23}]}, "ground_state": {"method": "r²SCAN", "program": "dft", "energy_above_hull_meV_per_atom": 25}, "notes_on_the_results": {"notes": ["By their coarse meshes of k-points, the list's energies can be several meV off.", "This is the lowest state found from 19 collinear starts. The list's distances and energies, per Rh, are from rougher runs with fewer k-points, on the structure relaxed from parallel spins. With the two compared states relaxed and with the full k-points, the best other state lies 13.1 meV per Rh higher."]}}